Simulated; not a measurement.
{"formula": "CeNi2As2", "space_group": "P4/nmm", "property": "magnetic ground state among collinear orders", "method": {"name": "r²SCAN", "program": "dft", "known_error": "On compounds of Ce, Yb and the actinides in our tests, it told rightly whether a magnet has a net moment or is an antiferromagnet in 29 of 41, and gave moments to 30 of 43 that have no magnetic order."}, "notes": ["The moments are spins alone, and a site's is that within a sphere whose radius is about 0.4 of its atom's shortest bond.", "A label such as Ni1 counts that element's sites, in the structure's order.", "r²SCAN leaves the 4f electron of trivalent Ce at the Fermi level, which can make an insulator a metal. A partly filled 4f shell has several states in r²SCAN, and a calculation can end in one that is up to 0.1 eV per atom above the lowest.", "r²SCAN can give a metal moments that are too large, or that the real one lacks, and can choose the wrong order.", "The moment on Ce is the spin alone, without the orbital moment, which opposes the spin and is usually larger."], "caution": "Some of these results are doubtful; see the notes after them.", "values": {"magnetic_order": "antiferromagnetic", "kind_of_order_is_decided_in_this_method": true, "net_moment_μB_per_formula_unit": 0.0, "site_moments_μB": {"Ce": [0.87, -0.87], "Ni1": [0.05, -0.05]}, "list_of_orders_from_another_structure_or_filling": [{"order": "the ground state's order (spins opposed in half of the Ce–Ce pairs at 4.22 Å, half at 5.44 Å and half at 5.56 Å)", "energy_meV_per_magnetic_atom": -74}, {"order": "spins opposed in all of the Ce–Ce pairs at 4.22 Å, half at 5.44 Å and half at 5.56 Å", "energy_meV_per_magnetic_atom": -33}, {"order": "spins opposed in none of the Ce–Ce pairs at 4.22 Å, all at 5.44 Å and all at 5.56 Å", "energy_meV_per_magnetic_atom": -4.4}, {"order": "spins opposed in none of the Ce–Ce pairs at 4.22 Å, all at 5.44 Å and none at 5.56 Å", "energy_meV_per_magnetic_atom": -4.3}, {"order": "parallel spins", "energy_meV_per_magnetic_atom": 0}]}, "structure": {"origin_choice": 2, "cell": {"a": 4.221, "c": 9.289}, "sites": [["Ce", "2c", 0.25, 0.25, 0.2459], ["Ni", "2a", 0.75, 0.25, 0], ["Ni", "2c", 0.25, 0.25, 0.6151], ["As", "2b", 0.75, 0.25, 0.5], ["As", "2c", 0.25, 0.25, 0.8709]], "relaxed_in": "r²SCAN", "starting_structure": "a calculated one from the Materials Project"}, "measured": ["Measurements find no magnetic order, on a polycrystal (quoted by Luo et al., arXiv:1208.3843, 2012)."], "ground_state": {"method": "r²SCAN", "program": "dft", "energy_above_hull_meV_per_atom": 0}, "notes_on_the_results": {"notes": ["By their coarse meshes of k-points, the list's energies can be several meV off.", "One compound that might be among its lowest competing phases, Ce₆Ni₂₀As₁₃ (from the Materials Project, space group P-6, with 39 atoms in its primitive cell), went uncalculated, so the energy above the hull may be too low.", "Learned potentials relaxed some other structures of this formula and put them higher, and DFT didn't calculate them, so one may still be lower.", "Spins are opposed in half of the Ce–Ce pairs at 4.22 Å and in half at 5.46 Å. The spins form (100) layers 2.1 Å apart, two up and two down.", "This is the lowest state found from seven collinear starts. The list's distances and energies, per Ce, are from rougher runs with fewer k-points, on the structure to which parallel spins first relaxed. With the two compared states relaxed and with the full k-points, this state lies 5.4 meV per Ce below parallel spins. The list leaves out further states, from +5.7 up.", "Parallel spins gain 70 meV per Ce by a distortion that changes the crystal's symmetry, to which an opposed order led, and the comparison allows for that. Much of that gain may come from another filling of the f orbitals, and not from the atoms' moves.", "In its magnetic order, a distortion strains the crystal by up to 0.6% and shifts atoms by up to 0.03 Å, which is averaged out in the structure that is given.", "The list is from before parallel spins gained 70 meV per Ce, so its differences hold much of that gain, and aren't couplings of the spins."]}}